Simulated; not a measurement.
{"formula": "Y4RuBi", "space_group": "C2/c", "property": "magnetic ground state among collinear orders", "method": {"name": "r²SCAN", "program": "dft", "known_error": "On metals with no moment on V to Ni or in an f shell in our tests, it told rightly whether a magnet has a net moment or is an antiferromagnet in 4 of 7, gave moments to 7 of 18 that have no magnetic order, and made weak magnets' moments several times too large. Its competing phases and elements may have used any of our builds. Put on one zero, their energies agreed within 0.13 meV per atom in nine of ten, but about one magnetic run in fifty ended in another state."}, "notes": ["The moments are spins alone, and a site's is that within a sphere whose radius is about 0.4 of its atom's shortest bond.", "A label such as Y2 counts that element's sites, in the structure's order.", "The values with spin–orbit coupling rest on a further run, with no atom moved and the spins started along c. All the others leave it out.", "The polarisation is averaged over about 0.1 eV."], "caution": "Some of these results are doubtful; see the notes after them.", "values": {"magnetic_order": "ferromagnetic", "kind_of_order_is_decided_in_this_method": false, "net_moment_μB_per_formula_unit": 0.33, "magnetisation_T": 0.022, "site_moments_μB": {"Y2": 0.05, "Ru": -0.08}, "spin_polarisation_at_fermi_level_percent": 2, "with_spin_orbit": {"net_spin_moment_μB_per_formula_unit": 0.39}, "without_it_on_the_same_k_points": {"net_spin_moment_μB_per_formula_unit": 0.4}, "list_of_orders": [{"order": "parallel spins", "energy_meV_per_magnetic_atom": 0}, {"order": "no moments", "energy_meV_per_magnetic_atom": 3.2}]}, "structure": {"cell": {"a": 9.063, "b": 13.478, "c": 6.239, "beta": 115.37}, "sites": [["Y", "8f", 0.109, 0.1689, 0.0698], ["Y", "8f", 0.2256, 0.4306, 0.3414], ["Ru", "4e", 0, 0.0002, 0.25], ["Bi", "4e", 0, 0.627, 0.25]], "relaxed_in": "r²SCAN", "starting_structure": "a calculated one from the Alexandria database"}, "ground_state": {"method": "r²SCAN", "program": "dft", "energy_above_hull_meV_per_atom": 50}, "notes_on_the_results": {"notes": ["By their coarse meshes of k-points, the list's energies can be several meV off.", "The magnetic order is undecided, since no order with opposed spins was tried. The values are for parallel spins. DFT often gives a metal weak moments that the real one lacks, so this one's may not be real.", "This is the lowest state found from two collinear starts. The list's distances and energies, per magnetic atom, are from rougher runs with fewer k-points, on the structure relaxed from parallel spins. With the two compared states relaxed and with the full k-points, the best other state lies 3.2 meV per magnetic atom higher. The atoms that count as magnetic here are half of the Y and all of the Ru."]}}